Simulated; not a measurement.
{"formula": "Ga4SnSb2Se", "space_group": "I-42m", "property": "point defect", "of": {"defect": "Sb vacancy"}, "method": {"name": "HSE06 supercell at one k-point, with the atoms held where r²SCAN+rVV10 left them after a search in PBEsol, and corrected for its size", "program": "VASP 6.6.1, with our DFT code for the band gap and the permittivities, our DFT code for the step to the valence-band top, and pydefect 0.10.1 for the correction", "known_error": "Seven anion vacancies' levels were 0.5 eV from measured ones on average. Any check of this hybrid's levels against measurement, here or in the notes, used r²SCAN's step from the supercell's highest filled level to the valence-band top. None was repeated with the hybrid's own step, which is used here. That step is calculated in our DFT code, and is taken to be the same in VASP."}, "notes": ["Only the nearest neighbours are listed, so longer bonds may be left out.", "The remaining notes are on the crystal's structure and ground state.", "The ground state's two gaps alone don't show whether spin–orbit coupling has inverted the bands.", "With spin–orbit coupling a gap in r²SCAN+rVV10 is usually too narrow, unless the bands are inverted, so it needn't be nearer the real one than the gap without."], "caution": "Some of these results are doubtful; see the notes after them.", "structure": {"cell": {"a": 6.032, "c": 12.081}, "sites": [["Ga", "8i", 0.2473, 0.2473, 0.3778], ["Sn", "2a", 0, 0, 0], ["Sb", "4d", 0, 0.5, 0.25], ["Se", "2b", 0, 0, 0.5]], "relaxed_in": "r²SCAN+rVV10", "starting_structure": "a calculated one from the Alexandria database"}, "values": {"host_band_gap_eV": 0.67, "stable_charges": [1, 0, -1], "transition_levels": [{"charges": "+1/0", "above_valence_band_eV": null, "below_conduction_band_eV": null}, {"charges": "0/-1", "above_valence_band_eV": null, "below_conduction_band_eV": null}]}, "ground_state": {"method": "r²SCAN+rVV10", "program": "our DFT code", "energy_above_hull_meV_per_atom": 47, "magnetic_order": "none"}, "notes_on_the_results": {"notes": ["Charges from +3 to −3 were calculated, in a supercell of 48 atoms whose images lie 11.3 Å apart. There, at one mean-value k-point, away from Γ, VASP relaxed 20 defect structures with PBEsol, and then, with r²SCAN+rVV10, the best at each charge that the defect held. A relaxation stops, often at its first step in the second functional, once it is predicted to gain under 4 meV more in the first or 8 meV in the second, and that gain is counted. One that runs out of steps may have up to 50 meV left. The size correction (after Kumagai and Oba) uses a static permittivity of 16.0 to 17.5 by axis, from our DFT code's perturbation theory with r²SCAN. That functional gives this crystal a direct gap of only 0.35 eV, so the permittivity is a rough one, from a coarse k-mesh that avoids the points of high symmetry.", "VASP then ran HSE06 on six of the defect's structures and on the perfect cell, with the atoms held. Those are the states that were stable in r²SCAN or might become so, and the hybrid hasn't tested any other charge. The valence-band top is the perfect cell's highest level, moved by HSE06's own step from its k-point to the true top, and the gap of 0.7 eV is HSE06's by our DFT code. These values leave out spin–orbit coupling, which narrows the ground state's gap by 0.12 eV. The step from the perfect cell's highest filled level to the valence-band top is 0.39 eV, by two HSE06 runs in our DFT code on r²SCAN+rVV10's structures: the perfect supercell at its one k-point, and the crystal's own cell on a k-mesh. Having only one k-point shifts that level, usually downwards through the exact exchange, and counting the step from it cancels that error.", "A carrier is widely spread in the hybrid. In so small a cell its exchange with itself and the size correction then make its level too deep, so that isn't settled. In our tests such acceptors came out 0.15 to 0.35 eV deeper than measured.", "As the Fermi level rises through the gap, the defect's charge goes from +1 to 0, then −1. (+1/0) isn't settled, and came out 0.07 eV above the valence-band top and 0.60 eV below the conduction-band bottom. (0/−1) isn't settled, and came out 0.09 eV above the valence-band top and 0.58 eV below the conduction-band bottom.", "Counting from the valence-band top, the study from r²SCAN+rVV10's energies, in the same gap, has (0/−1) shallow, about 0.019 eV from the valence-band top by a hydrogen-like model; (−1/−2) at 0.61 eV; (−2/−3) at 0.66 eV.", "At a charge of +1, its 4 nearest Ga (at first 2.63 Å away) move by up to 0.5 Å outwards and 0.6 Å inwards. At a charge of 0, with one unpaired electron and 44% of the atoms' spin on one Sn, two Ga and one Sb, one Ga atom nearby moves 1.6 Å towards the site, and then has 2 Ga at 2.55 to 2.76 Å, 1 Sn at 2.73 Å and 1 Sb at 2.92 Å. At a charge of −1, one Ga atom nearby moves 1.4 Å, and then has 1 Ga at 2.59 Å, 1 Sn at 2.66 Å and 1 Sb at 2.73 Å, while one other Ga atom moves 1.4 Å.", "At a charge of 0 a carrier has a wide orbital, which in so small a cell gains up to 0.10 eV too much by exchange with itself, so it may be bound that much less.", "The remaining notes are on the crystal's structure and ground state.", "In r²SCAN+rVV10, a gap as narrow as this crystal's is often half the real one, or less."]}, "run_times": {"this_property": ["Our DFT code, r²SCAN single point, 2 runs (8 atoms): 7 s (75 k-points) and 12 s (200 k-points) on 4 vCPUs (AMD EPYC).", "Our DFT code, r²SCAN single point with band energies, 4 runs (8 atoms, 5×5×5 k-mesh): from 6 s (bands at 4 k-points) to 19 s (bands at 70 k-points) on 4 vCPUs, summing to 44 s.", "Our DFT code, HSE06 single point with band energies (8 atoms, 75 k-points, bands at 2 k-points): 41 s on 16 vCPUs (AMD EPYC).", "Our DFT code, r²SCAN DFPT permittivity and Born charges with their ground state (8 atoms, 75 k-points): 9.6 min on 4 vCPUs (AMD EPYC 9R45).", "Our DFT code, r²SCAN DFPT Γ-point phonons with their ground state (8 atoms, 75 k-points): 12 min on 16 vCPUs (AMD EPYC).", "pydefect, finite-size charge corrections, 28 runs: 2 to 3 s each on 4 vCPUs, summing to 58 s.", "Our DFT code, HSE06 single point of the perfect supercell for the step to the valence-band top (48 atoms, 1 k-point): 25 s on 16 vCPUs (Intel Xeon).", "Our DFT code, HSE06 single point with band edges for the step to the valence-band top (8 atoms, 100 k-points): 21 s on 16 vCPUs (Intel Xeon).", "Its runs, timed or not, include those on the perfect crystal, and the semilocal search for the defect's structures."]}}